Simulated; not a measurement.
{"title": "Dissociative adsorption, on bare amorphous InGaZnO₄: H₂O dissociates at a bond to H", "sort": "dissociative adsorption", "process": "Steps of this sort occur in chemical vapour and atomic layer deposition. These molecules and this surface are one of many combinations that were calculated for comparison, and need not be a working process.", "equation": "H₂O → OH* + H*", "notation": "A star marks what is bound to the surface.", "surface": "bare amorphous InGaZnO₄", "molecules": ["H₂O, water"], "series": [{"series": "on several surfaces: H₂O dissociates at a bond to H", "what_changes": "the surface", "here": "bare amorphous InGaZnO₄"}, {"series": "on bare amorphous InGaZnO₄: HY dissociates at a bond to H", "what_changes": "the molecule HY", "here": "H₂O"}], "method": {"slab": "The slab was cut from a glass that the learned potential PET-MAD-S 1.6 quenched from the melt, and that r²SCAN+rVV10 relaxed to zero stress. Its lower part is held, and carries three split water molecules. That potential placed the water, and annealed the slab, and r²SCAN+rVV10 then chose among several forms. This is one patch of 1.2 nm² of one glass, whose sites differ from each other and from other patches'. For this record DFT relaxed all but the 49 held atoms of the slab's 93 (Ga₁₂In₁₂Zn₁₂H₆O₅₁), in a periodic cell of 10.83 by 10.76 Å at 88° (1.16 nm²) that is 25 Å high. Any DFT that went into making the slab beforehand, as for its lattice constants, was done in our DFT code, another plane-wave PAW code.", "dft": "Plane-wave PAW DFT in VASP 6.6.1, with a cutoff of 500 eV, the Γ point alone, Gaussian smearing of 0.01 eV and a dipole correction. Each gas is one molecule in a box, at the same cutoff. The PAW datasets are VASP's Ga_d, H_GW, In_d, O_GW_new and Zn_GW, whose projectors are applied in real space on slabs. Structures were converged on r²SCAN+rVV10's own forces, to 0.03 eV/Å unless a doubt says otherwise, by our optimiser, in which a learned potential only chooses the next point. Each energy is then a single point from a fresh start, with its total moment held at a whole number. Where a closed shell on a slab had orbitals that polarise easily, or a narrow gap, a start with opposed moments was tried too, and a triplet if that won, if the gap was narrow or, in r²SCAN+rVV10, if one atom had filled and empty levels close together. A molecule with a small gap was tried at other total moments. Other methods began from r²SCAN+rVV10's moments, and on a slab kept an open shell's total. The lowest state is given, and that search can miss a lower one. The values in HSE06-D3(BJ), rev-vdW-DF2 and RPBE are such single points on r²SCAN+rVV10's structures, and not those methods' own minima or saddles. RPBE has no dispersion term, so can put a state that dispersion binds, as it does a large adsorbed molecule, far too high. Short launches in RPBE start each run, seed its spins, and print the charges of r²SCAN+rVV10's orbitals, which they then hold still. Their energies and forces, of which VASP can warn, aren't used.", "search": "Paths were searched with the potential PET-MAD (PET-MAD-S 1.6, learned from r²SCAN without spin), with D3(BJ) added. From 8 choices of reacting atoms it relaxed 191 poses with the bonds half made, tried to climb from 32 of them to saddles, and drove the bonds from 20 other starts, and found 48 paths, repeats included. The choices were of these sorts: with the molecule's H brought to an O atom bonded to two Ga, and its O to a Zn atom bonded to three O; with the molecule's H brought to an O atom bonded to one Ga and one In, and its O to an In atom bonded to four O, across the bond between those; with the molecule's H brought to an O atom bonded to one Ga and one In, and its O to a Ga atom bonded to four O; with the molecule's H brought to an O atom bonded to two Ga, and its O to a Ga atom bonded to four O, across the bond between those; with the molecule's H brought to an O atom bonded to two Ga and one Zn, and its O to a Zn atom bonded to three O, across the bond between those; with the molecule's H brought to an O atom bonded to three Zn, and its O to a Zn atom bonded to three O, across the bond between those; with the molecule's H brought to an O atom bonded to one Ga and one In, and its O to a Ga atom bonded to four O, across the bond between those; with the molecule's H brought to an O atom bonded to one Ga, one In and one Zn, and its O to a Zn atom bonded to three O, across the bond between those. A second learned potential made 169 further searches for saddles and relaxed 200 poses of the adsorbed gas. 3 of the lowest paths were then tried in DFT. The record gives one that runs downhill from the gas if there is one, and otherwise the lowest, preferring those without side reactions. Each saddle has a negative curvature in DFT, and was followed down on both sides. A lower path, or another reaction altogether, may exist. Any barrier between the gas and the path's start wasn't searched for in DFT.", "zero_point_terms": "They are harmonic, from the vibrations of 10 atoms at and around the reacting bonds, with all the others held. Each is for r²SCAN+rVV10's own states, and needn't suit a method whose value is between others. DFT's are from central differences of 0.03 Å, which soften the turning of an X–H, so that a free H₂'s or HF's reads up to about 200i cm⁻¹. "}, "known_errors": ["This sort of step missed our check against measurements. Against 2 measured activation energies of water's and methanol's sticking on Si(001), with zero-point terms added, r²SCAN+rVV10 was off by 0.45 eV on average (123% of their mean size), and too low in each. On the same structures the error was 0.27 eV (74%) in HSE06-D3(BJ), 0.33 eV (92%) in rev-vdW-DF2, 0.15 eV (40%) in RPBE. An apparent activation energy of sticking is only a rough measure of the saddle's energy from the gas. No precursor was checked. These checks, and any counts of repeated searches, are from calculations in our DFT code, another code. On our DFT code's structures for 81 cases, VASP's barriers and energies differed from that code's by a mean 0.016 eV in r²SCAN+rVV10 (1.4% of their mean size), by 0.009 eV or less in HSE06-D3(BJ) and RPBE (under 1%), and by 0.031 eV in rev-vdW-DF2 (3%). In the 38 quickest of 64 cases that were repeated whole, r²SCAN+rVV10's values differed by a median 0.013 eV (1%). But three of those searches ended with another path or site, and had values up to fourfold, or 1.5 eV, apart.", "In 97 random steps of this kind, searched with one potential, a second search with twice the tries found a path more than 0.1 eV lower, or one with no barrier, in 16, where barriers averaged 0.9 eV. Three slower ones hadn't ended, and neither search can find a mechanism that wasn't among its routes.", "In our DFT code, a finer k-mesh moved barriers and reaction energies by under 0.01 eV on average (under 1%), and by 0.17 eV at most.", "Energies are electronic ones, extrapolated to no smearing, with no zero-point, thermal or entropy terms and no spin–orbit coupling. They hold for this slab and coverage, and the slab's size wasn't varied for this case."], "reacting_bonds": {"site_and_mechanism": "with the molecule's H brought to an O atom bonded to two Ga, and its O to a Zn atom bonded to three O", "bonds_to_form": ["H95–O66", "O94–Zn62"], "bonds_to_break": ["H95–O94"]}, "outcome": "One saddle was found on the path.", "values": [{"quantity": "barrier", "definition": "The energy of the saddle less that of the path's start.", "eV": {"r²SCAN+rVV10": 0.07, "HSE06-D3(BJ)": 0.07, "rev-vdW-DF2": 0.07, "RPBE": 0.08}, "agreement": "The slab's 3 methods with dispersion span 0.00 eV.", "zero_point_term_to_add_eV": {"r²SCAN+rVV10": -0.09}}, {"quantity": "saddle's energy from the gas", "definition": "The energy of the saddle less that of the reactants apart. It's negative where the saddle lies below the gas's level.", "eV": {"r²SCAN+rVV10": -1.39, "HSE06-D3(BJ)": -1.29, "rev-vdW-DF2": -1.21, "RPBE": -0.79}, "agreement": "The slab's 3 methods with dispersion agree on the sign, and span 0.18 eV, or 13% of r²SCAN+rVV10's value. RPBE, without dispersion, has the same sign as r²SCAN+rVV10.", "zero_point_term_to_add_eV": {"r²SCAN+rVV10": 0.0}}, {"quantity": "reverse barrier", "definition": "The energy of the saddle less that of the path's end.", "eV": {"r²SCAN+rVV10": 0.11, "HSE06-D3(BJ)": 0.11, "rev-vdW-DF2": 0.05, "RPBE": 0.1}, "agreement": "The slab's 3 methods with dispersion span 0.06 eV, or 55% of r²SCAN+rVV10's value.", "zero_point_term_to_add_eV": {"r²SCAN+rVV10": -0.1}}, {"quantity": "adsorption energy", "definition": "The energy of the path's start less that of the reactants apart. It's negative where the gas binds, before it reacts. Only places near the reacting sites were searched.", "eV": {"r²SCAN+rVV10": -1.47, "HSE06-D3(BJ)": -1.37, "rev-vdW-DF2": -1.28, "RPBE": -0.87}, "agreement": "The slab's 3 methods with dispersion agree on the sign, and span 0.19 eV, or 13% of r²SCAN+rVV10's value. RPBE, without dispersion, has the same sign as r²SCAN+rVV10.", "zero_point_term_to_add_eV": {"r²SCAN+rVV10": 0.09}}, {"quantity": "reaction energy", "definition": "The energy of the path's end less that of the reactants apart. It's negative where the step releases energy. The product is the minimum in which this path ends, and may not be the lowest.", "eV": {"r²SCAN+rVV10": -1.5, "HSE06-D3(BJ)": -1.4, "rev-vdW-DF2": -1.27, "RPBE": -0.89}, "agreement": "The slab's 3 methods with dispersion agree on the sign, and span 0.23 eV, or 15% of r²SCAN+rVV10's value. RPBE, without dispersion, has the same sign as r²SCAN+rVV10.", "zero_point_term_to_add_eV": {"r²SCAN+rVV10": 0.1}}, {"quantity": "reaction energy to the lowest product found", "definition": "The same equation's energy, to the lowest product of a separate search over sites and conformers, which a learned potential proposed and DFT relaxed. No path to that product was calculated. This case's series take this value. Its route or site, before it relaxed: with the molecule's H brought to an O atom bonded to one Ga, one In and one Zn, and its O to a Zn atom bonded to three O, across the bond between those. In it Zn62 is bonded to O94, O71, O80 and O74; O74 is bonded to H95, Ga70, Zn62 and In64; O94 is bonded to H96, Zn62 and Zn73; H95 is bonded to O74.", "eV": {"r²SCAN+rVV10": -1.68, "HSE06-D3(BJ)": -1.58, "rev-vdW-DF2": -1.47, "RPBE": -1.07}, "agreement": "The slab's 3 methods with dispersion agree on the sign, and span 0.21 eV, or 12% of r²SCAN+rVV10's value. RPBE, without dispersion, has the same sign as r²SCAN+rVV10."}], "notes": ["No rate is given, since the barrier or the vibrations that were calculated don't support one.", "HSE06-D3(BJ)'s exact exchange is on VASP's coarser grid (PRECFOCK = Fast). "], "states": {"about": "All of these are r²SCAN+rVV10's, unless a key names another method. An atom's number is its place in the cell, and a bonded neighbour is any atom within about 1.3 times the sum of the covalent radii, which at a saddle can be a mere contact. Energies count from the surface before the step, with any arriving gas far away. An imaginary wavenumber is from DFT's curvature along a direction that the optimiser's model gave, so its size is roughly a lower limit. Stiff vibrations are the harmonic ones above 1300 cm⁻¹, of the atoms around the reacting bonds alone. A slab's gap and edges are those of the whole thin slab at its k-points, surface states and underside included, so they aren't the material's own. Where a molecule has no bound empty level, its LUMO is a state of its box. The dipole is the whole cell's, and is positive where its positive end is on top. Bader's charges are from VASP's smooth valence density, in basins that critic2 found, and in tests lay up to 0.23 e from those of our DFT code (about 6% of Si's, and 10% of H's). ", "in_order": [{"state": "the surface before the step", "is": "a minimum", "bonded_neighbours_Å": {"Zn62": "O74 1.87, O71 1.90, O80 1.94", "O66": "Ga81 1.82, Ga83 1.83"}, "bader_charges_e": {"Zn62": 1.25, "O66": -1.18}, "gap_eV": {"r²SCAN+rVV10": 1.92, "HSE06-D3(BJ)": 2.99}, "band_edges_from_the_vacuum_eV": {"r²SCAN+rVV10": {"highest_filled": -7.25, "lowest_empty": -5.33}, "HSE06-D3(BJ)": {"highest_filled": -8.03, "lowest_empty": -5.04}}, "dipole_e_Å": -1.21}, {"state": "the arriving gas", "is": "a molecule of H₂O", "lengths_Å": {"H95–O94": 0.96}, "stiff_vibrations_per_cm": [1629, 3778, 3882], "bonded_neighbours_Å": {"O94": "H95 0.96, H96 0.96", "H95": "O94 0.96"}, "bader_charges_e": {"O94": -1.25, "H95": 0.62}, "homo_lumo_gap_eV": {"r²SCAN+rVV10": 7.19, "HSE06-D3(BJ)": 7.95}}, {"state": "the path's start", "is": "a minimum", "energy_eV": -1.47, "lengths_Å": {"H95–O66": 1.55, "O94–Zn62": 2.03, "H95–O94": 1.04}, "stiff_vibrations_per_cm": [1631, 2454, 3798], "bonded_neighbours_Å": {"Zn62": "O74 1.90, O71 1.97, O94 2.03, O80 2.03", "O66": "Ga81 1.86, Ga83 1.87", "O94": "H96 0.96, H95 1.04, Zn62 2.03", "H95": "O94 1.04"}, "bader_charges_e": {"Zn62": 1.31, "O66": -1.22, "O94": -1.3, "H95": 0.67, "sum over the atoms from the gas": 0.03}, "gap_eV": {"r²SCAN+rVV10": 2.0, "HSE06-D3(BJ)": 3.08}, "dipole_e_Å": -0.82}, {"state": "the saddle", "is": "a saddle", "energy_eV": -1.39, "lengths_Å": {"H95–O66": 1.16, "O94–Zn62": 1.94, "H95–O94": 1.29}, "angles_deg": {"O94–H95–O66": 166, "H95–O94–Zn62": 111}, "imaginary_wavenumber_per_cm": 325, "stiff_vibrations_per_cm": [1380, 1538, 3817], "bonded_neighbours_Å": {"Zn62": "O74 1.90, O94 1.94, O71 2.00, O80 2.09", "O66": "H95 1.16, Ga81 1.90, Ga83 1.91", "O94": "H96 0.96, Zn62 1.94", "H95": "O66 1.16"}, "bader_charges_e": {"Zn62": 1.31, "O66": -1.24, "O94": -1.29, "H95": 0.64, "sum over the atoms from the gas": 0.0}, "gap_eV": {"r²SCAN+rVV10": 1.98, "HSE06-D3(BJ)": 3.06}, "dipole_e_Å": -0.88}, {"state": "the path's end", "is": "a minimum", "energy_eV": -1.5, "lengths_Å": {"H95–O66": 0.98, "O94–Zn62": 1.98, "H95–O94": 2.02}, "stiff_vibrations_per_cm": [3419, 3799], "bonded_neighbours_Å": {"Zn62": "O74 1.90, O94 1.98, O71 2.01, O80 2.04", "O66": "H95 0.98, Ga81 1.96, Ga83 1.97", "O94": "H96 0.96, Zn62 1.98, Zn73 2.12", "H95": "O66 0.98"}, "bader_charges_e": {"Zn62": 1.3, "O66": -1.27, "O94": -1.3, "H95": 0.67, "sum over the atoms from the gas": 0.0}, "gap_eV": {"r²SCAN+rVV10": 1.83, "HSE06-D3(BJ)": 2.96}, "dipole_e_Å": -0.77, "other_bonds_since_the_reactants": "Zn73–O94 formed"}]}, "structures": {"about": "Positions in Å of the reacting groups and the atoms that hold them, with the vacuum along +z. The slab is periodic in its plane, so two bonded atoms may be printed a cell apart. The minima and saddles are r²SCAN+rVV10's.", "the path's start": "Zn62 9.10 0.12 15.76; O66 7.34 -2.66 17.04; O71 7.24 -0.09 15.16; Zn73 11.36 -2.67 15.86; O74 9.43 1.96 15.45; O80 10.40 -1.17 14.87; Ga81 8.35 -3.92 16.12; Ga83 6.79 -1.81 15.47; O94 9.08 -0.84 17.55; H95 8.37 -1.60 17.50; H96 8.89 -0.32 18.33", "the saddle": "Zn62 9.12 0.13 15.88; O66 7.37 -2.65 17.05; O71 7.26 -0.08 15.16; Zn73 11.33 -2.62 15.90; O74 9.44 1.95 15.44; O80 10.41 -1.16 14.85; Ga81 8.39 -3.94 16.10; Ga83 6.80 -1.79 15.44; O94 9.11 -0.99 17.47; H95 8.18 -1.88 17.39; H96 9.09 -0.54 18.31", "the path's end": "Zn62 9.18 0.11 15.84; O66 7.32 -2.70 17.08; O71 7.27 -0.06 15.25; Zn73 11.14 -2.29 16.26; O74 9.45 1.95 15.43; O80 10.40 -1.13 14.77; Ga81 8.41 -3.97 16.06; Ga83 6.77 -1.77 15.44; O94 9.72 -1.10 17.30; H95 8.00 -2.14 17.52; H96 9.94 -0.70 18.14"}, "run_times": ["search for the step's paths with the learned potential PET-MAD and D3(BJ) (96 atoms): 1,489 s on 16 vCPUs (Intel Xeon).", "first guesses at the step's saddles with the learned potential PET-MAD and D3(BJ) (96 atoms): 265 s on 16 vCPUs (AMD EPYC).", "searches for saddles and their ends with a learned potential, and not DFT, 3 runs (96 atoms): 10 to 42 s each on one shared H100.", "turning groups about their bonds, with no energies: 2 s on 4 vCPUs (AMD EPYC).", "relaxations with a learned potential, and not DFT, 2 runs (96 atoms): 17 to 47 s each on one shared H100.", "checks of the proposed structures with the learned potential PET-MAD and D3(BJ), 2 runs (96 atoms): 43 to 91 s each on 8 vCPUs (AMD EPYC, Intel Xeon).", "r²SCAN+rVV10 relaxation in VASP, with the learned potential PET-MAD choosing the steps, 9 runs (93 to 96 atoms): 637 to 2,514 s each on 32 vCPUs (AMD EPYC, Intel Xeon).", "r²SCAN+rVV10 single point in VASP, after a rough start in RPBE, 12 runs (93 to 96 atoms): 521 to 2,942 s each on 32 vCPUs (AMD EPYC, Intel Xeon).", "r²SCAN+rVV10 relaxation of a molecule in VASP, with the learned potential PET-MAD choosing the steps (3 atoms): 92 s on 8 vCPUs (Intel Xeon).", "r²SCAN+rVV10 single point of a molecule in VASP, after a rough start in RPBE (3 atoms): 86 s on 8 vCPUs (Intel Xeon).", "r²SCAN+rVV10 search for saddles and their ends in VASP, with the learned potential PET-MAD choosing the steps (96 atoms): 6,632 s on 32 vCPUs (AMD EPYC).", "search for the lowest product with the learned potential PET-MAD and D3(BJ) (96 atoms): 431 s on 16 vCPUs (AMD EPYC).", "rev-vdW-DF2 single point in VASP, after a rough start in RPBE, 5 runs (93 to 96 atoms): 767 to 1,946 s each on 16 vCPUs (AMD EPYC).", "RPBE single point in VASP, after a rough start in RPBE, 5 runs (93 to 96 atoms): 591 to 1,079 s each on 16 vCPUs (AMD EPYC).", "HSE06-D3(BJ) single point in VASP, after a rough start in RPBE, 5 runs (93 to 96 atoms): 1,176 to 2,956 s each on 32 vCPUs (AMD EPYC, Intel Xeon).", "rev-vdW-DF2 single point of a molecule in VASP, after a rough start in RPBE (3 atoms): 31 s on 8 vCPUs (AMD EPYC).", "RPBE single point of a molecule in VASP, after a rough start in RPBE (3 atoms): 17 s on 8 vCPUs (AMD EPYC).", "HSE06-D3(BJ) single point of a molecule in VASP, after a rough start in RPBE (3 atoms): 25 s on 8 vCPUs (AMD EPYC).", "r²SCAN+rVV10 force constants by finite differences in VASP, 4 runs (93 to 96 atoms): 7,885 to 17,539 s each on 32 vCPUs (AMD EPYC).", "r²SCAN+rVV10 force constants by finite differences in VASP (3 atoms): 363 s on 8 vCPUs (AMD EPYC)."]}